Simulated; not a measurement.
{"formula": "Co3Mn3Sn2O16", "space_group": "Cm", "property": "altermagnetism and spin splitting", "method": {"name": "r²SCAN+U (U = 2.3 eV on Co and 1.7 eV on Mn)", "program": "dft", "known_error": "Its classing of a given order agreed with a second analysis for all 137 antiferromagnets in our tests, so it is as sure as the calculated order and structure."}, "notes": ["The values leave out spin–orbit coupling.", "The remaining notes are on the crystal's structure and ground state.", "In our tests on oxides, the gap in r²SCAN with a U missed measured ones by 0.5 eV on average, and was about as often too wide as too narrow.", "r²SCAN+U can choose the wrong magnetic order, or give one to a crystal that really has none."], "structure": {"cell": {"a": 9.789, "b": 5.664, "c": 9.29, "beta": 90.96}, "sites": [["Co", "2a", 0, 0, 0], ["Co", "4b", 0.0834, 0.2509, 0.4992], ["Mn", "2a", 0.335, 0, 0.4955], ["Mn", "4b", 0.2508, 0.2516, 0.9959], ["Sn", "2a", 0.5018, 0, 0.2204], ["Sn", "2a", 0.8351, 0, 0.7184], ["O", "2a", 0.0096, 0, 0.6008], ["O", "2a", 0.1657, 0, 0.3954], ["O", "2a", 0.1659, 0, 0.8952], ["O", "2a", 0.3265, 0, 0.1066], ["O", "2a", 0.5007, 0, 0.603], ["O", "2a", 0.6506, 0, 0.3883], ["O", "2a", 0.6831, 0, 0.8785], ["O", "2a", 0.8337, 0, 0.1027], ["O", "4b", 0.0876, 0.2371, 0.1038], ["O", "4b", 0.2456, 0.2373, 0.6043], ["O", "4b", 0.411, 0.2762, 0.8834], ["O", "4b", 0.4272, 0.2271, 0.382]], "relaxed_in": "r²SCAN+U (U = 2.3 eV on Co and 1.7 eV on Mn)", "starting_structure": "a calculated one from the Alexandria database"}, "values": {"is_altermagnet": false, "largest_spin_moment_within_a_sphere_μB": 2.63}, "ground_state": {"method": "r²SCAN+U", "program": "dft", "energy_above_hull_meV_per_atom": 133, "magnetic_order": "antiferromagnetic"}, "notes_on_the_results": {"notes": ["In the calculated order, spins are parallel out to 2.82 Å, and opposed in all of the Co1–Mn2 pairs at 2.84 Å and in none of the Co2–Co2 pairs at 2.84 Å. An element's sites are numbered as they come in the structure. The real crystal's pattern can be another.", "It isn't an altermagnet, since a translation takes one spin's atoms to the other's, which makes the two spins' bands the same at every k-point. None of the orders that were searched is one."]}}